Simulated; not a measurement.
{"formula": "K2Sc2SnO6", "space_group": "C2/m", "property": "orbital make-up of the electronic states", "method": {"name": "r²SCAN, with Löwdin's projections of the states", "program": "our DFT code", "known_error": "In our tests on 61 crystals, our DFT code and VASP agreed within 0.05 eV on a centre and 1 point on a share nine times in ten, but another choice of orbitals often changes a share by 10 to 60% of itself, and typically moves a centre by 0.1 eV, or by 0.3 for an early metal's d and 0.7 for a metal's p."}, "notes": ["Our DFT code projects the states on free atoms' orbitals, made orthogonal by Löwdin's method, and our own script averages over energy, so counts and shares are approximate.", "A shell's centre is the mean energy of the middle 80% of its filled states, over all its element's atoms, and its marks are the means around their 10% and 90% points. Its count includes its share of the bonds, so a formally empty shell has one too.", "What a shell has below the lowest energy that is counted, as in the 2s bands of N, O and F, is left out, so its count can be short.", "Energies are from the valence-band top, and states are counted down to −12 eV, or −17 for K 3p and Sn 5s. A shell may have gaps between its marks, so its centre is a mean and needn't be a level. Weight in a distant band can pull a mark far out, and the centre too.", "The shares of the highest filled and the lowest empty state are means over any states that are degenerate with them. Those within 0.3 eV can differ, since a flatter band nearby can outweigh that state.", "The rest of the states lies in shells that aren't named, such as most elements' outer s, or in no orbital, as between the atoms. At the lowest empty state it is so large that the named shells are a poor description. Most metals' empty p shells aren't projected on, so their neighbours' counts and shares take in part of that weight.", "The d shell of Sc is wide enough to take in part of the neighbours' states, so its weight in the filled states can be too high.", "These states are calculated without spin–orbit coupling, which would split Sn 5p.", "The remaining notes are on the crystal's structure and ground state.", "The gap in r²SCAN is typically 20 to 30% too narrow, by our tests."], "structure": {"cell": {"a": 5.515, "b": 9.52, "c": 6.528, "beta": 106.62}, "sites": [["K", "4g", 0, 0.1685, 0], ["Sc", "4h", 0, 0.3343, 0.5], ["Sn", "2c", 0, 0, 0.5], ["O", "4i", 0.2659, 0, 0.3302], ["O", "8j", 0.2195, 0.166, 0.6705]], "relaxed_in": "r²SCAN", "starting_structure": "a calculated one from the Alexandria database"}, "values": {"filled_shells": {"K 3p": {"electrons_per_atom": 6.0, "centre_eV": -11.88, "lower_mark_eV": -12.3, "upper_mark_eV": -11.6}, "Sc 3d": {"electrons_per_atom": 1.2, "centre_eV": -1.97, "lower_mark_eV": -3.7, "upper_mark_eV": -0.9}, "Sn 5s": {"electrons_per_atom": 0.6, "centre_eV": -5.53, "lower_mark_eV": -5.6, "upper_mark_eV": -5.1}, "Sn 5p": {"electrons_per_atom": 0.9, "centre_eV": -3.12, "lower_mark_eV": -3.4, "upper_mark_eV": -2.3}, "O 2p": {"electrons_per_atom": 5.1, "centre_eV": -1.45, "lower_mark_eV": -3.4, "upper_mark_eV": -0.3}}, "shares_within_0.3_eV_of_the_valence_band_top_percent": {"O 2p": 96, "Sc 3d": 1, "the rest": 3}, "shares_within_0.3_eV_of_the_conduction_band_bottom_percent": {"Sc 3d": 49, "Sn 5s": 21, "O 2p": 9, "the rest": 21}, "shares_of_the_highest_filled_state_percent": {"O 2p": 98, "the rest": 2}, "shares_of_the_lowest_empty_state_percent": {"Sn 5s": 16, "O 2p": 12, "Sc 3d": 10, "the rest": 62}}, "ground_state": {"method": "r²SCAN", "program": "our DFT code", "energy_above_hull_meV_per_atom": 8, "magnetic_order": "none"}, "notes_on_the_results": {"notes": ["The highest energy at which K 3p holds most of the states is −11.53 eV, and the next band begins 5.90 eV above that."]}, "run_times": {"this_property": ["Our DFT code, r²SCAN single point with density of states (11 atoms, 144 k-points, 1,296-point k-mesh for the density of states): 21 s on 16 vCPUs (Intel Xeon)."]}}